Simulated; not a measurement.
{"formula": "MnB4", "space_group": "Pnnm", "property": "dilute substitutional solute", "of": {"solute": "Al"}, "method": {"name": "r²SCAN supercell, relaxed in a fixed cell and corrected for its strain", "program": "dft", "known_error": "In pure non-magnetic metals, plain r²SCAN missed 22 measured heats of solution by 0.13 eV on average and up to 0.5, 32 changes of volume by 0.6 Å³ and up to 3.8, with transition metals' the worst, and 18 bindings with a vacancy by 0.07 eV and up to 0.2, and all three heats at saturation were 0.3 to 0.7 eV too high; no compound was checked; no magnet was checked in this functional."}, "notes": ["One atom of Al took the place of one of Mn or B in an antiferromagnetic supercell of 80 atoms that repeats every 9.2 Å, and the atoms were relaxed in the fixed cell. Each of three unlike sites was calculated.", "An element's sites are numbered in the order in which the structure lists them.", "The remaining notes are on the crystal's structure and ground state.", "r²SCAN can give a metal moments that are too large, or that the real one lacks, and can choose the wrong order."], "structure": {"cell": {"a": 4.594, "b": 5.336, "c": 2.938}, "sites": [["Mn", "2a", 0, 0, 0], ["B", "4g", 0.1666, 0.3691, 0], ["B", "4g", 0.2345, 0.6835, 0]], "relaxed_in": "r²SCAN", "starting_structure": "a calculated one from the Materials Project"}, "values": {"replaces": "Mn", "heat_of_solution_from_its_element_eV": 1.94, "chemical_potential_of_the_replaced_atom_for_that_heat_from_its_element_eV": -1.18, "heat_of_solution_at_saturation_eV": 2.19, "change_of_volume_Å3_per_solute_atom": 3.1}, "ground_state": {"method": "r²SCAN", "program": "dft", "energy_above_hull_meV_per_atom": 0, "magnetic_order": "antiferromagnetic"}, "notes_on_the_results": {"notes": ["Its heat of solution on Mn is 1.94 eV, counted from fcc Al (space group Fm-3m). That is for the growth of the host that favours the solute most, with a chemical potential, counted from the element at 0 K, of −1.18 eV for Mn, in equilibrium with elemental B. The heat would be 2.86 eV on B1 and 2.98 eV on B2, in the growth that favours each. So those differences needn't be site preferences. The Al prefers the site of Mn to that of B1 by 1.01 eV where the host is grown poorest in Mn, and the site of Mn to that of B1 by 0.59 eV where it is poorest in B. At saturation the heat on Mn is 2.19 eV, with chemical potentials, counted from the elements at 0 K, of −0.15 eV for Al and −1.07 eV for Mn, in equilibrium with solid Al₃B₂₈ (structure by analogy) and solid Al₂₃B₅₀ from the Materials Project. That heat depends on how stable solid Al₃B₂₈ really is, for which only a predicted structure was used. The higher the heat at saturation, the less dissolves.", "With the Al on Mn, relaxing moves the nearest atoms: 12 B by 0.03 Å outwards on average. The Al stays on the site, and as nearest neighbours has 12 B at 2.03 to 2.27 Å. By the cell's stress and the host's bulk modulus, each atom of Al would swell the crystal by 3.1 Å³, or 43% of a mean atom's volume. The Al itself has next to no moment. The cell has a net moment of 0.84 μB.", "On B1 the Al would change the volume by +9.7 Å³, and has 5 B at 1.93 to 2.15 Å and 1 Mn at 2.20 Å. On B2 it would change the volume by +10.0 Å³, and has 4 B at 1.93 to 2.09 Å and 3 Mn at 2.14 to 2.27 Å.", "No site between the atoms was calculated. Each cell was relaxed again after the Al had been pushed 0.3 Å off its place, so that no symmetry could hold it. That gained no more than 0.02 eV. A lower form may still have been missed. Zero-point motion and the entropy of vibrations are left out."]}, "run_times": {"this_property": ["Choice of a supercell: 3 s on 16 vCPUs (AMD EPYC).", "r²SCAN single point, 6 runs (spin-polarised): from 17 s (10 atoms, 2,048 k-points) to 4.1 min (80 atoms, 256 k-points) on 16 vCPUs (AMD EPYC), summing to 11 min.", "r²SCAN relaxation in a fixed cell, 9 runs (80 atoms, 3×3×3 k-mesh, spin-polarised): from 31 s (5 steps) to 80 s (6 steps) on 16 vCPUs (AMD EPYC), summing to 9.0 min.", "Together these used 5.3 vCPU-hours.", "Its runs, timed or not, include those on the perfect crystal, but not any shared ones behind its elements' energies and its competing phases."]}}